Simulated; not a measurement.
{"formula": "C17H18O5", "space_group": "C2", "property": "spin–orbit splittings at the band edges", "method": {"name": "r²SCAN with spin–orbit coupling", "program": "dft", "known_error": "In our tests on 11 semiconductors with no atom heavier than tellurium, r²SCAN's split-off energies were typically 5% under the measured ones (in Carrier and Wei, arXiv:cond-mat/0403409), while its gaps are usually too narrow, and its spin splittings have had only one test against measurement (Sakano et al., arXiv:1205.3005)."}, "notes": ["The bands, and so the gap, were made self-consistent with spin–orbit coupling, with no atom moved.", "Coordinates of k are in the reciprocal axes of the conventional cell.", "The remaining notes are on the crystal's structure and ground state.", "In a crystal of molecules, the gap in r²SCAN+rVV10 was typically 35 to 45% narrower than by G₀W₀ in our tests."], "structure": {"cell": {"a": 22.765, "b": 5.249, "c": 11.945, "beta": 90.88}, "sites": [["C", "4c", 0.0033, -0.0111, 0.2214], ["C", "4c", 0.0304, 0.8234, 0.8609], ["C", "4c", 0.0358, 0.1903, 0.7268], ["C", "4c", 0.0563, 0.1109, 0.1671], ["C", "4c", 0.0675, 0.8841, 0.3778], ["C", "4c", 0.0772, 0.7296, 0.4713], ["C", "4c", 0.0987, 0.2413, 0.2483], ["C", "4c", 0.1042, 0.094, 0.3564], ["C", "4c", 0.1226, 0.7884, 0.5446], ["C", "4c", 0.1513, 0.0172, 0.1155], ["C", "4c", 0.1491, 0.1485, 0.432], ["C", "4c", 0.1594, 1, 0.5277], ["C", "4c", 0.1661, 0.1075, -0.001], ["C", "4c", 0.1718, 0.6845, 0.719], ["C", "4c", 0.1922, 0.8123, 0.1586], ["C", "4c", 0.2044, 0.0475, 0.6093], ["C", "4c", 0.2109, 0.8952, 0.7003], ["H", "4c", 0.0019, 0.6752, 0.8937], ["H", "4c", 0.0116, 0.3135, 0.6686], ["H", "4c", 0.0469, 0.9371, 0.931], ["H", "4c", 0.0406, 0.2473, 0.1032], ["H", "4c", 0.0555, 0.3106, 0.7915], ["H", "4c", 0.0496, 0.5659, 0.4865], ["H", "4c", 0.0714, 0.0989, 0.6821], ["H", "4c", 0.0678, 0.7352, 0.8204], ["H", "4c", 0.0879, 0.4414, 0.2623], ["H", "4c", 0.1346, 0.25, 0.9694], ["H", "4c", 0.1662, -0.0535, 0.9412], ["H", "4c", 0.1782, 0.3075, 0.4152], ["H", "4c", 0.1797, 0.7569, 0.2431], ["H", "4c", 0.189, 0.6448, 0.105], ["H", "4c", 0.2096, 0.1946, 0.0001], ["H", "4c", 0.2373, 0.8826, 0.16], ["H", "4c", 0.2335, 0.2096, 0.5978], ["H", "4c", 0.2446, 0.925, 0.7635], ["O", "4c", 0.0229, 0.8134, 0.3095], ["O", "4c", 0.0923, 0.9207, 0.1192], ["O", "4c", 0.1296, 0.6357, 0.6358], ["O", "4c", 0.1522, 0.236, 0.1883], ["O", "4c", 0.1712, 0.5453, 0.7999]], "relaxed_in": "r²SCAN+rVV10", "starting_structure": "a measured one from the Crystallography Open Database"}, "values": {"r²SCAN_gap_without_the_coupling_eV": 2.96, "r²SCAN_gap_with_the_coupling_eV": 2.96, "valence_top_at": "zone-boundary point k = (1, 0, 0)", "conduction_bottom_at": "near k = (0.08, 0.42, 0.42)", "valence_spin_splitting_meV": 0, "valence_spin_splitting_coefficient_α_eV_Å": "under 0.05", "conduction_spin_splitting_meV": 0}, "ground_state": {"method": "r²SCAN+rVV10", "program": "dft", "energy_above_hull_meV_per_atom": 192, "magnetic_order": "none"}, "notes_on_the_results": {"notes": ["Without the coupling, neither edge is a threefold level that lies clear of the other bands, so no split-off energy is given.", "Spins at the valence edge: the band's two branches lie within 1 meV of each other. Near the zone-boundary point k = (1, 0, 0) they have no splitting that is linear in k, or one with a coefficient under 0.05 eV Å.", "Spins at the conduction edge: the band's two branches lie within 1 meV of each other. The edge lies 0.159 Å⁻¹ from the zone-boundary point k = (0.5, 0.5, −0.5), where time reversal makes them meet, and 6.0 meV lower than the band there. That is more than the splitting, so the edge has been moved by something else, and no linear coefficient describes it."]}, "run_times": {"this_property": ["r²SCAN single point, 2 runs (80 atoms): 28 s (25 k-points) and 58 s (80 k-points) on 16 vCPUs (Intel Xeon).", "r²SCAN single point with band energies, 2 runs (80 atoms, 25 k-points): 44 s (bands at 29 k-points) and 59 s (bands at 25 k-points) on 16 vCPUs (Intel Xeon).", "r²SCAN+SOC single point with band energies (80 atoms, 25 k-points, with a search for the band edges over many further k-points): 4.7 min on 16 vCPUs (Intel Xeon).", "Together these used 2.1 vCPU-hours."]}}